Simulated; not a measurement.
{"formula": "BaLaFeTiO6", "space_group": "F-43m", "property": "relaxed structure and formation energy", "method": {"name": "r²SCAN+U (U = 2.5 eV on Fe and 1.4 eV on Ti)", "program": "dft", "known_error": "On oxides and halides with a U in our tests, it missed measured formation enthalpies by 0.03 eV per atom and volumes by 1% on average. Its competing phases and elements may have used any of our builds. Put on one zero, their energies agreed within 0.13 meV per atom in nine of ten, but about one magnetic run in fifty ended in another state."}, "notes": ["A learned potential took the relaxation's first steps, and DFT finished it. No distortion of lower symmetry was looked for, except any that an order of spins or orbitals brings, so the crystal may be unstable against one.", "The hull is built from a list of measured and predicted phases of these elements, in the same method. Most of those were relaxed by a learned potential and then loosely by DFT, which in a few left the potential's cell as it was.", "The energies of the metals with a U, and of O₂, F₂ and Cl₂, each have a shift that is fitted to measured formation enthalpies.", "The formation energy is relative to bcc Ba, double hcp La, Fe's fitted energy, Ti's fitted energy and O₂'s fitted energy.", "Our list of phases has no other structure of this formula, so none was compared.", "The relaxed crystal is itself among the listed phases, one from the Materials Project.", "Its gap is called direct or indirect in the zone of the magnetic cell, which is twice as large as the crystal's primitive cell and folds its bands.", "In our tests on oxides, the gap in r²SCAN with a U missed measured ones by 0.5 eV on average, and was about as often too wide as too narrow.", "r²SCAN+U can choose the wrong magnetic order, or give one to a crystal that really has none."], "values": {"formation_energy_eV_per_atom": -3.079, "energy_above_hull_meV_per_atom": 51, "band_gap_eV": 2.45, "gap_is_direct": false, "least_direct_gap_eV": 2.47, "density_g_per_cm3": 6.34, "volume_Å3_per_atom": 12.47, "magnetic_order": "antiferromagnetic", "kind_of_order_is_decided_in_this_method": true, "net_moment_μB_per_formula_unit": 0.0, "dimensions_of_bonding": 3, "is_polar": false, "nearest_neighbours_Å": {"Ti–O": 1.96, "Fe–O": 2.01, "Ba–O": 2.8, "La–O": 2.8}, "neighbours": {"Ba": "12 O at 2.80 Å [BaO₁₂ cuboctahedron]", "La": "12 O at 2.80 Å [LaO₁₂ cuboctahedron]", "Fe": "6 O at 2.01 Å [FeO₆ octahedron]", "Ti": "6 O at 1.96 Å [TiO₆ octahedron]", "O": "1 Ti at 1.96 Å, 1 Fe at 2.01 Å (Ti–O–Fe 180°), 2 La at 2.80 Å and 2 Ba at 2.80 Å"}, "shortest_distances_of_other_pairs_Å": {"Ba–Fe": 3.43, "Ba–Ti": 3.43, "La–Fe": 3.43, "La–Ti": 3.43, "Ba–La": 3.97, "Fe–Ti": 3.97}, "lowest_mixture_of_other_formulas": [{"formula": "BaTiO3", "space_group": "R3m", "share_of_atoms": 0.5, "formation_energy_eV_per_atom": -3.412, "structure_is_from": "the Materials Project"}, {"formula": "LaFeO3", "space_group": "Pnma", "share_of_atoms": 0.5, "formation_energy_eV_per_atom": -2.848, "structure_is_from": "the Materials Project"}], "energy_above_that_mixture_meV_per_atom": 51}, "structure": {"cell": {"a": 7.931}, "sites": [["Ba", "4a", 0, 0, 0], ["La", "4b", 0.5, 0.5, 0.5], ["Fe", "4c", 0.25, 0.25, 0.25], ["Ti", "4d", 0.75, 0.75, 0.75], ["O", "24g", 0.5034, 0.25, 0.25]], "relaxed_in": "r²SCAN+U (U = 2.5 eV on Fe and 1.4 eV on Ti)", "before_relaxation": {"source": "a calculated one from the Materials Project", "space_group": "F-43m", "cell": {"a": 7.994}, "sites": [["Ba", "4a", 0, 0, 0], ["La", "4b", 0.5, 0.5, 0.5], ["Fe", "4c", 0.25, 0.25, 0.25], ["Ti", "4d", 0.75, 0.75, 0.75], ["O", "24g", 0.5033, 0.25, 0.25]]}}, "notes_on_the_results": {"notes": ["Through its 12 O, Ba shares faces with 6 La, 4 Fe and 4 Ti, and corners with 12 Ba. Through its 12 O, La shares faces with 6 Ba, 4 Fe and 4 Ti, and corners with 12 La. Through its 6 O, Fe shares faces with 4 Ba and 4 La, and corners with 6 Ti. Through its 6 O, Ti shares faces with 4 Ba and 4 La, and corners with 6 Fe.", "Occupations of the d shells' natural orbitals, out of 1 for each spin, with U = 2.5 eV on Fe and 1.4 eV on Ti: Fe, majority 1.00 × 3, 0.99 × 2 and minority 0.25 × 2, 0.10 × 3; Ti, 0.29 × 2, 0.18 × 3 in both spins."]}, "run_times": {"relaxation_and_ground_state": ["r²SCAN+U single point, 6 runs (spin-polarised): from 8 s (10 atoms, 4×4×4 k-mesh, light settings) to 15 s (10 atoms, 8×8×8 k-mesh) on 4 vCPUs (AMD EPYC), summing to 77 s.", "r²SCAN+U single point (20 atoms, 256 k-points, spin-polarised): 28 s on 16 vCPUs (AMD EPYC).", "r²SCAN+U relaxation (10 atoms, 4×4×4 k-mesh, spin-polarised, 5 steps): 12 s on 4 vCPUs (AMD EPYC).", "r²SCAN+U single point, 2 runs (10 atoms, 4×4×4 k-mesh): 5 s (light settings) and 11 s (spin-polarised) on 4 vCPUs (AMD EPYC).", "r²SCAN+U single point with band energies, 2 runs (20 atoms, 256 k-points, spin-polarised): 26 s (bands at 7 k-points) and 33 s (bands at 46 k-points) on 16 vCPUs (AMD EPYC).", "Together these used 30 vCPU-minutes."]}}